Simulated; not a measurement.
{"material": "amorphous Ge₀.₈Hf₀.₂O₂ on GaN", "family": "amorphous insulators on GaN and silicon carbide", "design": {"channel": "GaN", "host": "Ge", "guest": "Hf", "share": 0.2, "nitrogen": 0}, "what": "band alignment of amorphous Ge₀.₈Hf₀.₂O₂ on GaN(0001)", "method": "The line-up is the mean of 10 stacks in r²SCAN, and the insulator's edges are the median of 6 vibrating cells in dielectric-dependent PBE0. All were quenched with the learned potential PET-MAD. The channel's edges are HSE06's, with spin–orbit coupling. The code is our DFT code, but for the channel's lattice and spin–orbit shift and the permittivity, which are VASP's. The interfaces are abrupt, with no interlayer. A stack has a gap if r²SCAN gives it over 0.3 eV at its one k-point. The others are averaged in, and the barriers are unsound if they are the majority. The optical permittivity is from r²SCAN in VASP.", "check_against_measurements": {"summary": "Barriers for holes were compared with 18 photoemission values from three groups, mostly of simple oxides on GaN. A change of insulator within one group's values was 0.63 eV off, against 1.03 eV for predicting no change, but among the metal oxides alone it was hardly better than predicting no change. Barriers for electrons failed the same check (1.6 eV off, no better than no change), and oxynitrides, the interface's own dipole and the other properties are unchecked.", "properties": {"barrier for holes": {"bar": "missed, with an error in a change of 0.63 eV, where 0.5 was allowed and predicting no change gives 1.03", "least_change_taken_as_resolved": "0.65 eV"}}, "failed": {"barrier for electrons": "an error in a change of 1.63 eV, against a bar of 0.50 and 1.60 for predicting no change"}}, "known_limit": "Against 12 measured cases on GaN and SiC, ten of this method's conduction edges were within about 0.8 eV, as often high as low. MgO's was about 3 eV too low, and that of an oxide of Al and Ti 1.5 eV too high. So a change in the barrier for electrons between insulators was no better than predicting none.", "caveats": ["By our own rule, a cell is partly crystallised if its cations' strongest Bragg peak is over half a perfect crystal's. Glassy ones have 0.15 to 0.4 of it, and some lie between.", "The hybrid's gaps of these glasses can miss those of real films by about 2 eV either way. Silica's is 9.9 eV against a measured 8.9 (Afanas'ev and Stesmans, 2000), and MgO's barriers on GaN are 2.3 eV for holes and 0.1 for electrons, against a measured 1.2 and 2.8 (Supardan and colleagues, 2019)."], "percent_of_stacks_with_a_gap": 100.0, "channel_gap_ev": 3.154, "values": {"electron_barrier_ev": 1.629, "hole_barrier_ev": 1.772, "insulator_gap_ev": 6.555, "density_g_cm3": 4.309, "optical_permittivity": 2.73}, "standard_errors_of_sampling": {"electron_barrier_ev": 0.145, "hole_barrier_ev": 0.149, "insulator_gap_ev": 0.109, "density_g_cm3": 0.091, "optical_permittivity": 0.054}, "partly_crystallised_but_counted_with_the_rest": {"stacks": "0 of 10", "cells_of_the_glass": "0 of 6"}, "definitions": "The barrier for holes is the channel's valence edge less the insulator's, and that for electrons is the insulator's conduction edge less the channel's. By our own rule, the glass's valence edge passes over one filled level for every 20 anions, which in oxides usually puts it 0.2 to 0.7 eV under the highest, and with nitrogen can put it further. Its conduction edge passes over up to as many empty levels that are spread over fewer than ten atoms.", "run_times": ["r²SCAN and HSE06 on the channel's crystal in our DFT code (4 atoms): 11 s on 16 vCPUs (Intel Xeon).", "melt, quench and vibrations of the glass with PET-MAD, 6 runs (105 atoms): 1,583 to 1,987 s each on 4 vCPUs (AMD EPYC).", "r²SCAN relaxation of the glass in our DFT code, 6 runs (105 atoms): 256 to 707 s each on 16 vCPUs (Intel Xeon).", "levels of the glass in our DFT code, once with HSE06 and twice with dielectric-dependent PBE0, 6 runs (105 atoms): 606 to 902 s each on 16 vCPUs (Intel Xeon).", "melt and quench of the insulator on the channel with PET-MAD, 10 runs (297 atoms): 825 to 1,916 s each on 16 vCPUs (AMD EPYC, Intel Xeon).", "r²SCAN relaxation of the stack in our DFT code, 10 runs (387 atoms): 425 to 1,431 s each on 16 vCPUs (Intel Xeon)."]}